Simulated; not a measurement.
{"material": "amorphous SiO₂/largely crystalline HfO₂ with an oxide layer of 50% Ta and 50% Zr, at 10.9×10¹⁴ cations/cm²", "family": "thinner and thicker dipole layers between amorphous silica and largely crystalline hafnia", "design": {"dopant": "Ta", "codopant": "Zr", "share": 50, "cations": 12}, "added_cations_1e14_per_cm2": {"Ta": 5.44, "Zr": 5.44}, "method": "Learned potentials made this structure. NEP89 quenched the two films, and PET-MAD relaxed them, and then, with every mass set to 25 u, melted the middle of the stack at 5000 K, held it at 3200 K for 4.5 ps, cooled it to 1400 K in 9 ps and then to 100 K, and relaxed it. r²SCAN at 500 eV (PAW, Γ point, dipole correction) then relaxed it for up to 12 steps, towards 0.12 eV/Å. Atoms tagged 0 stayed where the potentials put them, and those tagged 2 moved as one body. The undoped stacks' and crystalline oxides' values were calculated beforehand in the DFT code, with the same PAW files. A threshold shift is the vacuum step of a blank, which is the same stack with a layer of HfO₂, less this stack's. The blank's layer has as many cations as this one. What HSE06 adds to the blank is taken from a blank with eight. No cell was tested for whether bonds still join the silica to the hafnia.", "check_against_measurements": "At this dose the method failed its check. With La, Al and Y, mean shifts from the blank were 0.37 V off, where predicting no shift gives 0.29, though the three came out in the measured order. From the stack with no layer, which wasn't the check's zero, they were 0.20 V off. The measured values were interpolated or scaled from other doses, and the other elements and quantities are unchecked at this one. Measured with Ta alone, in other stacks: about +0.1 V from a cap of unknown dose (Sato et al., VLSI Symposium 2008). No measured shift was compared for Zr.", "limits": "There is no silicon channel, gate metal or fixed charge, and the layer was put at the interface by hand. The potentials have no explicit long-range electrostatics. PET-MAD's energies favour large dipoles more than r²SCAN's do, so it probably exaggerates differences between layers. The slab's free faces can set its gap. The melt's height is fixed by an assumed volume for each oxide, which the added thickness mostly repeats.", "note": "This is one small glass. Its step scatters from glass to glass by 0.6 to 1.2 V, depending on the layer, so only the mean of many is a prediction. A state's shares are as the DFT code divides it among the atoms, and another division would give other shares.", "zero_of_the_shifts": "The blank only adds HfO₂ to HfO₂, which should shift nothing, yet its vacuum step lies 0.41 ± 0.05 V from that of the stack with no layer, for an unknown cause. So the zero of these shifts is unsure by about that much, and those from the blank were mostly more negative than the measured ones. This layer's mean shift is negative from the blank and positive from the stack with no layer, so the calculation doesn't show which way it moves a threshold.", "threshold_shift_of_all_cells_V": {"mean": -0.177, "standard_error": 0.065, "cells": 128, "mean_from_the_stack_with_no_layer": 0.232}, "r2SCAN": {"vacuum_step_hafnia_less_silica_eV": -2.146, "slab_gap_eV": 3.826, "highest_filled_state_shares": {"Si": 0.01, "O": 0.95, "Hf": 0.01, "Ta": 0.01, "Zr": 0.01}, "lowest_empty_state_shares": {"Si": 0.0, "O": 0.34, "Hf": 0.1, "Ta": 0.55, "Zr": 0.02}, "threshold_shift_V": 0.831, "largest_force_left_eV_per_angstrom": 0.076, "dopants": {"Ta": {"effective_coordination_number": 5.28, "oxygen_bond_angstrom": 1.956, "share_of_its_oxygens_on_Si": 0.16, "share_of_its_oxygens_on_Hf": 0.58}, "Zr": {"effective_coordination_number": 4.94, "oxygen_bond_angstrom": 2.054, "share_of_its_oxygens_on_Si": 0.22, "share_of_its_oxygens_on_Hf": 0.48}}, "Si_O_Si_bridges": 41, "oxygens_on_one_Si": 14, "O_O_bonds": 0}, "structure_from_the_learned_potentials": {"cell_angstrom": [10.5, 10.5, 31.0], "elements": "Si Si Si Si O Si O O O O O O O O Si O Si O O O O Si Si O Si O Si Si O Si O Si O O Si O O Si Si O Si O O O Si O Si O O O O O O O O Si O O O Si O O O O O O Si O O O Si O O O O Hf Hf Hf O O Hf O Hf O Hf O O Hf O O Hf Hf O O Hf Hf O O Hf Hf O O O O Hf O O Hf O Hf O O Hf O O O O O O O Hf O O O O Hf Hf O O O O O Hf Hf O O O O O O O O Hf Hf Ta Zr O Zr O O O O O O O O Zr O O O Zr Zr O O O O O O O Ta O O O O O Ta O Ta O Ta O Zr Ta", "tags": "101101010100101010011001100100000010100100011100110111110010110101011110122222222111122111122121111111221112212121212212111211212211122212122222111111111111111111111111111111111111111", "positions_angstrom": [[8.416, 6.792, 14.16], [0.029, 0.477, 6.343], [4.377, 1.17, 11.03], [1.482, 1.097, 10.034], [0.359, 4.674, 5.704], [1.39, 3.898, 10.844], [9.82, 3.483, 7.726], [8.733, 0.998, 11.915], [0.684, 6.24, 7.913], [4.773, 8.327, 12.592], [0.181, 1.954, 5.691], [3.672, 9.9, 7.995], [10.055, 7.376, 10.257], [10.15, 7.222, 5.714], [4.382, 3.874, 9.643], [7.643, 7.976, 5.792], [10.292, 6.124, 9.258], [6.54, 6.491, 7.59], [8.519, 3.264, 5.423], [5.01, 10.468, 10.15], [7.0, 7.159, 13.476], [5.299, 6.483, 8.602], [2.772, 0.63, 7.393], [4.792, 1.071, 12.581], [8.464, 9.941, 11.557], [7.267, 3.893, 7.645], [9.726, 9.904, 8.864], [5.726, 1.928, 13.582], [4.418, 3.445, 8.094], [9.18, 8.419, 6.219], [9.658, 9.838, 5.543], [4.358, 3.107, 6.524], [4.987, 6.878, 5.512], [2.139, 1.494, 8.622], [1.297, 3.643, 13.931], [1.559, 10.446, 6.551], [7.073, 9.441, 12.179], [0.732, 6.16, 6.283], [6.57, 6.749, 6.002], [5.204, 7.984, 9.213], [3.713, 6.039, 6.174], [9.44, 8.628, 7.838], [3.912, 6.239, 7.778], [6.479, 3.086, 12.682], [4.202, 9.241, 9.445], [8.11, 5.527, 15.193], [8.556, 4.02, 8.6], [9.779, 0.637, 7.787], [4.934, 2.58, 10.448], [9.39, 6.464, 12.848], [2.232, 6.563, 5.782], [0.712, 2.425, 10.563], [5.263, 5.267, 9.718], [2.155, 9.799, 13.265], [8.364, 3.365, 10.105], [10.202, 7.518, 11.881], [7.074, 5.351, 5.352], [8.817, 5.601, 8.923], [1.162, 4.195, 12.409], [9.993, 3.36, 6.114], [0.502, 4.993, 10.13], [2.757, 0.971, 11.027], [3.708, 4.437, 5.826], [0.561, 10.259, 9.806], [3.584, 1.677, 6.435], [4.87, 2.3, 14.902], [7.146, 3.866, 6.02], [2.9, 4.073, 10.29], [3.077, 8.725, 10.524], [8.505, 9.86, 9.925], [6.221, 8.572, 13.276], [5.812, 2.971, 5.79], [7.778, 3.041, 21.896], [0.826, 6.688, 25.595], [7.83, 6.688, 25.588], [4.329, 0.069, 24.118], [6.078, 2.734, 25.218], [7.829, 0.071, 24.119], [6.079, 4.204, 23.825], [9.581, 6.733, 23.632], [9.578, 2.733, 25.225], [6.184, 0.762, 20.052], [4.635, 9.68, 20.303], [6.042, 5.79, 19.859], [0.639, 9.611, 19.986], [6.08, 6.732, 23.632], [9.579, 4.205, 23.834], [6.52, 5.301, 16.686], [4.99, 5.521, 15.381], [4.378, 5.481, 21.955], [9.49, 4.387, 16.343], [7.829, 5.319, 24.115], [7.825, 3.881, 25.645], [0.863, 5.624, 22.076], [0.829, 5.321, 24.121], [5.372, 2.238, 16.791], [4.192, 2.824, 21.187], [6.608, 8.681, 21.116], [7.995, 4.605, 20.015], [2.256, 1.914, 21.543], [0.662, 8.055, 18.555], [6.318, 3.287, 20.056], [2.575, 1.485, 23.636], [2.578, 9.457, 23.834], [9.432, 1.888, 21.607], [0.98, 0.256, 21.773], [1.674, 2.295, 19.63], [0.827, 0.071, 24.121], [6.08, 1.481, 23.635], [5.965, 6.898, 21.539], [2.575, 6.736, 23.637], [6.546, 7.207, 16.956], [4.329, 5.32, 24.116], [0.684, 2.86, 22.049], [4.33, 6.686, 25.591], [9.565, 0.67, 19.872], [9.578, 9.456, 23.829], [4.33, 3.879, 25.644], [0.786, 0.341, 18.181], [6.08, 9.454, 23.828], [4.574, 4.379, 19.811], [9.376, 3.081, 19.846], [7.888, 5.918, 21.786], [0.828, 1.439, 25.596], [1.04, 2.07, 13.861], [9.854, 6.917, 21.503], [2.578, 2.733, 25.221], [8.456, 9.234, 17.917], [7.827, 9.13, 25.646], [0.826, 9.131, 25.646], [2.736, 5.507, 19.761], [2.774, 9.867, 19.481], [2.589, 6.564, 21.51], [2.577, 7.984, 25.222], [4.329, 9.128, 25.645], [0.829, 3.881, 25.648], [9.314, 8.69, 20.651], [7.829, 1.438, 25.595], [4.464, 0.403, 21.948], [4.328, 1.437, 25.59], [2.579, 4.206, 23.832], [9.578, 1.484, 23.638], [6.079, 7.982, 25.218], [9.578, 7.982, 25.218], [0.087, 2.188, 18.599], [9.958, 8.46, 16.78], [2.793, 4.112, 14.407], [0.988, 6.007, 18.386], [1.256, 9.253, 16.165], [4.063, 1.142, 17.869], [2.945, 7.126, 14.044], [1.191, 7.972, 21.172], [7.783, 0.518, 21.95], [5.016, 4.066, 17.813], [10.102, 6.333, 16.946], [5.89, 9.216, 18.809], [1.062, 0.267, 14.701], [7.142, 3.24, 16.188], [8.888, 2.87, 14.202], [9.486, 2.315, 16.945], [6.058, 9.097, 16.751], [7.762, 9.769, 19.789], [9.556, 0.207, 15.292], [9.664, 9.027, 12.192], [2.305, 1.078, 16.005], [0.478, 4.018, 17.897], [1.276, 7.355, 12.126], [9.779, 5.814, 19.877], [9.086, 7.967, 15.035], [6.125, 1.921, 21.509], [6.045, 9.188, 14.746], [7.001, 1.051, 14.084], [8.021, 4.829, 18.034], [6.764, 0.736, 16.712], [2.435, 6.03, 16.908], [3.196, 5.749, 15.234], [4.132, 7.938, 21.187], [2.697, 10.356, 17.399], [0.391, 4.483, 14.97], [8.231, 1.566, 15.438], [3.99, 9.13, 16.827], [8.33, 2.858, 12.097], [2.873, 8.344, 12.445]]}, "structure_after_r2SCAN": {"cell_angstrom": [10.5, 10.5, 31.0], "elements": "Si Si Si Si O Si O O O O O O O O Si O Si O O O O Si Si O Si O Si Si O Si O Si O O Si O O Si Si O Si O O O Si O Si O O O O O O O O Si O O O Si O O O O O O Si O O O Si O O O O Hf Hf Hf O O Hf O Hf O Hf O O Hf O O Hf Hf O O Hf Hf O O Hf Hf O O O O Hf O O Hf O Hf O O Hf O O O O O O O Hf O O O O Hf Hf O O O O O Hf Hf O O O O O O O O Hf Hf Ta Zr O Zr O O O O O O O O Zr O O O Zr Zr O O O O O O O Ta O O O O O Ta O Ta O Ta O Zr Ta", "tags": "101101010100101010011001100100000010100100011100110111110010110101011110122222222111122111122121111111221112212121212212111211212211122212122222111111111111111111111111111111111111111", "positions_angstrom": [[8.644, 6.89, 14.07], [0.029, 0.477, 6.343], [4.432, 1.198, 11.038], [1.513, 1.101, 10.046], [0.359, 4.674, 5.704], [1.444, 3.932, 10.753], [9.82, 3.483, 7.726], [8.993, 1.029, 11.802], [0.684, 6.24, 7.913], [4.996, 8.295, 12.366], [0.181, 1.954, 5.691], [3.672, 9.9, 7.995], [10.157, 7.42, 10.194], [10.15, 7.222, 5.714], [4.405, 3.905, 9.618], [7.643, 7.976, 5.792], [10.29, 6.123, 9.241], [6.54, 6.491, 7.59], [8.519, 3.264, 5.423], [5.047, 10.508, 10.125], [7.188, 7.26, 13.481], [5.299, 6.483, 8.602], [2.772, 0.63, 7.393], [4.969, 1.103, 12.565], [8.632, 9.987, 11.525], [7.267, 3.893, 7.645], [9.726, 9.904, 8.864], [5.975, 1.956, 13.512], [4.418, 3.445, 8.094], [9.18, 8.419, 6.219], [9.658, 9.838, 5.543], [4.358, 3.107, 6.524], [4.987, 6.878, 5.512], [2.139, 1.494, 8.622], [1.706, 3.698, 13.778], [1.559, 10.446, 6.551], [7.238, 9.534, 12.15], [0.732, 6.16, 6.283], [6.57, 6.749, 6.002], [5.25, 8.005, 9.173], [3.713, 6.039, 6.174], [9.44, 8.628, 7.838], [3.912, 6.239, 7.778], [6.605, 3.179, 12.627], [4.267, 9.268, 9.403], [8.473, 5.579, 15.064], [8.556, 4.02, 8.6], [9.779, 0.637, 7.787], [4.916, 2.64, 10.481], [9.54, 6.503, 12.744], [2.232, 6.563, 5.782], [0.769, 2.449, 10.57], [5.293, 5.286, 9.725], [2.487, 9.772, 13.152], [8.393, 3.35, 10.084], [10.358, 7.56, 11.803], [7.074, 5.351, 5.352], [8.817, 5.601, 8.923], [1.453, 4.279, 12.31], [9.993, 3.36, 6.114], [0.434, 4.984, 10.154], [2.808, 0.989, 11.037], [3.708, 4.437, 5.826], [0.57, 10.279, 9.807], [3.584, 1.677, 6.435], [5.253, 2.252, 14.93], [7.146, 3.866, 6.02], [2.889, 4.166, 10.103], [3.124, 8.725, 10.435], [8.515, 9.843, 9.909], [6.363, 8.624, 13.161], [5.812, 2.971, 5.79], [8.432, 3.321, 21.606], [1.464, 7.003, 25.277], [8.467, 7.003, 25.27], [4.966, 0.384, 23.8], [6.716, 3.049, 24.9], [8.466, 0.386, 23.801], [6.716, 4.519, 23.508], [10.218, 7.048, 23.315], [10.215, 3.048, 24.907], [6.819, 1.048, 19.679], [5.2, 10.018, 19.872], [6.658, 6.038, 19.553], [1.151, 9.817, 19.753], [6.717, 7.047, 23.314], [10.217, 4.52, 23.516], [6.926, 5.354, 16.538], [5.466, 5.459, 15.148], [4.994, 5.794, 21.647], [9.953, 4.508, 16.148], [8.467, 5.634, 23.797], [8.462, 4.196, 25.328], [1.509, 5.904, 21.765], [1.466, 5.636, 23.803], [5.886, 2.214, 16.751], [4.754, 3.101, 20.918], [7.217, 8.992, 20.9], [8.59, 4.834, 19.78], [2.86, 2.16, 21.206], [1.311, 8.189, 18.334], [6.895, 3.556, 19.84], [3.213, 1.8, 23.318], [3.215, 9.772, 23.516], [10.093, 2.166, 21.302], [1.506, 0.559, 21.512], [2.277, 2.411, 19.282], [1.464, 0.386, 23.803], [6.718, 1.796, 23.317], [6.577, 7.204, 21.205], [3.212, 7.05, 23.319], [6.912, 7.293, 16.687], [4.966, 5.635, 23.799], [1.331, 3.174, 21.684], [4.968, 7.001, 25.273], [10.144, 0.914, 19.603], [10.215, 9.771, 23.511], [4.967, 4.194, 25.326], [1.272, 0.445, 17.894], [6.717, 9.768, 23.51], [5.132, 4.656, 19.62], [9.97, 3.305, 19.547], [8.495, 6.184, 21.507], [1.465, 1.754, 25.278], [1.415, 2.134, 13.773], [10.466, 7.145, 21.215], [3.216, 3.048, 24.903], [9.176, 9.344, 17.824], [8.464, 9.445, 25.328], [1.463, 9.446, 25.328], [3.308, 5.762, 19.509], [3.228, 10.079, 19.308], [3.212, 6.911, 21.201], [3.215, 8.299, 24.904], [4.967, 9.443, 25.327], [1.466, 4.196, 25.33], [9.89, 8.92, 20.449], [8.466, 1.754, 25.277], [5.117, 0.672, 21.593], [4.965, 1.752, 25.272], [3.216, 4.521, 23.514], [10.215, 1.799, 23.321], [6.716, 8.297, 24.9], [10.215, 8.298, 24.901], [0.636, 2.333, 18.31], [10.432, 8.511, 16.563], [3.267, 4.01, 14.156], [1.564, 6.131, 18.148], [1.732, 9.284, 15.939], [4.756, 0.82, 17.738], [3.286, 7.007, 13.851], [1.766, 8.275, 20.983], [8.386, 0.819, 21.637], [5.472, 4.11, 17.662], [10.63, 6.446, 16.724], [6.557, 9.335, 18.572], [1.529, 0.345, 14.561], [7.575, 3.237, 16.103], [9.262, 3.003, 14.043], [9.994, 2.418, 16.69], [6.288, 9.136, 16.543], [8.351, 9.997, 19.542], [10.012, 0.29, 15.094], [9.828, 9.06, 12.139], [2.911, 1.043, 15.854], [1.007, 4.141, 17.631], [1.42, 7.366, 12.084], [10.359, 6.01, 19.601], [9.342, 8.063, 14.923], [6.779, 2.152, 21.2], [6.07, 9.341, 14.564], [7.381, 1.192, 13.889], [8.551, 4.967, 17.784], [7.292, 0.714, 16.488], [2.973, 5.974, 16.693], [3.664, 5.638, 15.01], [4.755, 8.233, 20.767], [3.104, 10.268, 17.224], [0.914, 4.614, 14.835], [8.66, 1.624, 15.266], [4.299, 8.87, 16.827], [8.469, 2.863, 12.064], [3.08, 8.273, 12.323]]}, "run_times": ["melt and quench of 2 cells with the learned potential PET-MAD, 64 runs (183 atoms): 2,191 to 5,471 s each on 4 vCPUs (AMD EPYC, Intel Xeon).", "r²SCAN relaxation, 128 runs (183 atoms): 156 to 1,100 s each on 16 vCPUs (AMD EPYC, Intel Xeon).", "HSE06 single point, 4 runs (183 atoms): 549 to 808 s each on 16 vCPUs (AMD EPYC)."]}